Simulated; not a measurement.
{"formula": "Mg2Pd5GeSi2", "space_group": "P4/mbm", "property": "orbital make-up of the electronic states", "method": {"name": "r²SCAN, with Löwdin's projections of the states", "program": "our DFT code", "known_error": "In our tests on 61 crystals, our DFT code and VASP agreed within 0.05 eV on a centre and 1 point on a share nine times in ten, but another choice of orbitals often changes a share by 10 to 60% of itself, and typically moves a centre by 0.1 eV, or by 0.3 for an early metal's d and 0.7 for a metal's p."}, "notes": ["Our DFT code projects the states on free atoms' orbitals, made orthogonal by Löwdin's method, and our own script averages over energy, so counts and shares are approximate.", "A shell's centre is the mean energy of the middle 80% of its filled states, over all its element's atoms, and its marks are the means around their 10% and 90% points. Its count includes its share of the bonds, so a formally empty shell has one too.", "Energies are from the Fermi level, and states are counted down to −12 eV, or −17 for Ge 4s, Ge 4p and Si 3p. A shell may have gaps between its marks, so its centre is a mean and needn't be a level. Weight in a distant band can pull a mark far out, and the centre too.", "Densities of states are of both spins, and are converged to about 5%, except beside narrow peaks and in dips. Those at the Fermi level are averaged over about 0.1 eV, so beside a steep edge they take in its tail.", "The rest of the states lies in shells that aren't named, such as most elements' outer s, or in no orbital, as between the atoms. Most metals' empty p shells aren't projected on, so their neighbours' counts and shares take in part of that weight."], "values": {"filled_shells": {"Pd 4d": {"electrons_per_atom": 9.4, "centre_eV": -3.89, "lower_mark_eV": -5.8, "upper_mark_eV": -2.1}, "Ge 4s": {"electrons_per_atom": 1.5, "centre_eV": -9.03, "lower_mark_eV": -10.8, "upper_mark_eV": -2.6}, "Ge 4p": {"electrons_per_atom": 3.0, "centre_eV": -3.63, "lower_mark_eV": -6.4, "upper_mark_eV": -0.7}, "Si 3p": {"electrons_per_atom": 3.0, "centre_eV": -4.5, "lower_mark_eV": -6.7, "upper_mark_eV": -0.6}}, "states_at_the_fermi_level_per_eV_per_atom": 0.36, "mean_states_per_eV_per_atom_in_ranges_from_the_fermi_level": {"−1.5 to 0 eV": 0.36, "−0.3 to 0 eV": 0.37, "0 to 0.3 eV": 0.31, "0 to 1.5 eV": 0.3}, "shares_at_the_fermi_level_percent": {"Pd 4d": 32, "Si 3p": 28, "Ge 4p": 13, "Ge 4s": 3, "the rest": 24}, "states_at_the_fermi_level_per_eV_per_atom_of_its_element": {"Pd 4d": 0.23, "Ge 4s": 0.11, "Ge 4p": 0.46, "Si 3p": 0.5}}, "structure": {"cell": {"a": 9.632, "c": 3.38}, "sites": [["Mg", "4g", 0.1701, 0.6701, 0], ["Pd", "2c", 0, 0.5, 0.5], ["Pd", "8j", 0.0745, 0.2021, 0.5], ["Ge", "2a", 0, 0, 0], ["Si", "4g", 0.3708, 0.8708, 0]], "relaxed_in": "r²SCAN", "starting_structure": "a calculated one from the Alexandria database"}, "ground_state": {"method": "r²SCAN", "program": "our DFT code", "energy_above_hull_meV_per_atom": 98, "magnetic_order": "none"}, "notes_on_the_results": {"notes": ["Within 1.5 eV of the Fermi level the density of states, per eV and atom and averaged over about 0.1 eV, is highest (0.56) at −0.60 eV. It stays above half of that from −1.18 to +0.23 eV. Within 1.5 eV of the Fermi level it is lowest (0.21) at +0.55 eV."]}, "run_times": {"this_property": ["Our DFT code, r²SCAN single point with density of states (20 atoms, 176 k-points, 931-point k-mesh for the density of states): 58 s on 16 vCPUs (Intel Xeon)."]}}